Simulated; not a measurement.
{"formula": "CsH2PO4", "space_group": "P2_1/m", "property": "the elastic constants, and the bulk, shear and Young's moduli", "method": {"name": "small strains, starting from the crystal as relaxed in revPBE+D3", "program": "our DFT code", "run_in": "revPBE+D3", "as_run": ["Our DFT code strained the relaxed crystal, in revPBE+D3."], "by_quantity": ["bulk modulus: revPBE+D3, Hill's mean"], "in_general": "The cell is strained slightly along each independent direction, its atoms are relaxed, and the elastic constants are read from the stresses, in the ground state's own method and magnetic order. The moduli are Hill's means for a dense polycrystal at 0 K. They say how a perfect crystal gives at first, and nothing of when it yields or breaks. Our DFT code, VASP or ABINIT gives the forces and stresses, and our own scripts fit the constants to them. Outside our DFT code they also relax the atoms, and they correct VASP's stress for its cutoff.", "caveats": ["In the real crystal, the H of each of the shortest hydrogen bonds lies in one of two places at random. Here it lies midway between them."]}, "notes": ["Our DFT code strained the relaxed crystal, in revPBE+D3."], "caution": "Some of these results are doubtful; see the notes after them.", "values": {"bulk_modulus_in_GPa": 21, "shear_modulus_in_GPa": 9, "Young's_modulus_in_GPa": 23}, "structure": {"cell": {"a": 4.953, "b": 6.447, "c": 7.888, "beta": 107.31}, "sites": [["Cs", "2e", 0.4681, 0.25, 0.7358], ["H", "2a", 0, 0, 0], ["H", "2e", 0.6737, 0.25, 0.3508], ["P", "2e", 0.0255, 0.25, 0.2316], ["O", "2e", 0.3436, 0.25, 0.3157], ["O", "2e", 0.8871, 0.25, 0.3914], ["O", "4f", 0.0892, 0.5509, 0.8798]], "relaxed_in": "revPBE+D3", "starting_structure": "a calculated one from the Materials Project"}, "notes_on_the_results": {"notes": ["Elastic constants in GPa (atoms relaxed under strains of about 1%, x along a and y in the plane of a and b): C₁₁ = 71.6, C₁₂ = 9.3, C₁₃ = 8.7, C₂₂ = 29.5, C₂₃ = 13.6, C₃₃ = 33.3, C₄₄ = 8.1, C₅₅ = 5.3, C₆₆ = 6.2, C₁₅ = 2.6, C₂₅ = −0.1, C₃₅ = 3.2, C₄₆ = −3.2.", "A polycrystal, by Hill's mean: bulk modulus 20.7 GPa, shear modulus 8.8 GPa, Young's modulus 23.2 GPa, Poisson's ratio 0.31. The crystal is so anisotropic that the mean is only a rough guide, since Reuss's and Voigt's bounds put the shear modulus between 6.9 and 10.8 GPa."]}, "run_times": {"this_calculation": ["Our DFT code, revPBE+D3 relaxation in a fixed cell for the elastic constants, 9 runs (16 atoms, 72 k-points): from 6 s (6 steps) to 38 s (8 steps) on 16 vCPUs, summing to 2.0 min."]}}